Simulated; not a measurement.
{"formula": "Th2PaN3", "space_group": "C2/m", "property": "band gap", "method": {"name": "HSE06, without phonons or spin–orbit coupling, but for the values that name the coupling", "program": "dft", "known_error": "In our tests HSE06 closed several narrow gaps, of up to 0.3 eV, and an optical one of 0.75 eV. A zero can also be false where the real crystal has a lower symmetry."}, "notes": ["The calculation keeps the crystal's symmetry, so it could miss a gap that needs orbitals or charges to order, or atoms to pair.", "The remaining notes are on the crystal's structure and ground state.", "Few compounds of Pa have been made, so a missing competing phase is likelier than usual.", "DFT can miss strong correlation in the 5f bands of protactinium, so the real states at the Fermi level may be quite different."], "structure": {"cell": {"a": 6.242, "b": 10.796, "c": 6.23, "beta": 109.5}, "sites": [["Th", "2a", 0, 0, 0], ["Th", "2d", 0, 0.5, 0.5], ["Th", "4g", 0, 0.3345, 0], ["Pa", "4h", 0, 0.167, 0.5], ["N", "4i", 0.2255, 0, 0.7224], ["N", "8j", 0.2494, 0.1733, 0.27]], "relaxed_in": "r²SCAN", "starting_structure": "a calculated one from the Alexandria database"}, "values": {"band_gap_eV": 0.0, "band_gap_with_spin_orbit_eV": 0.0}, "ground_state": {"method": "r²SCAN", "program": "dft", "energy_above_hull_meV_per_atom": 0, "band_gap_eV": 0.0, "band_gap_with_spin_orbit_eV": 0.0, "magnetic_order": "none"}, "notes_on_the_results": {"notes": ["When HSE06 is made self-consistent with spin–orbit coupling, there is still no gap."]}, "run_times": {"this_property": ["HSE06 single point with band energies (12 atoms, 100 k-points, bands at 13 k-points): 6.4 min on 16 vCPUs (Intel Xeon).", "HSE06 single point (12 atoms, 100 k-points): 2.5 min on 16 vCPUs (Intel Xeon).", "r²SCAN+SOC single point with band energies (12 atoms, 135 k-points, with a search for the band edges over many further k-points): 41 s on 16 vCPUs (Intel Xeon).", "HSE06+SOC single point with band energies (12 atoms, 100 k-points, bands at 2 k-points): 15 min on 32 vCPUs (Intel Xeon).", "Together these used 10 vCPU-hours."]}}